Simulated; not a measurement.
{"formula": "YRhCu", "space_group": "P-6m2", "property": "plasma frequency and Fermi velocity", "method": {"name": "r²SCAN", "program": "The DFT code and BoltzTraP2 26.3.1", "known_error": "In our tests on 28 metals, its plasma frequencies missed the measured ones by 13% in the median and were mostly too high, most of all in the magnets Fe and FeSn, at 1.7 and 2.6 times the measured."}, "notes": ["BoltzTraP2 interpolated the bands from 1824 irreducible k-points. The sums over the Fermi surface are at 300 K, without spin–orbit coupling. The plasma frequency is Drude's, unscreened. All electrons are taken to have one mean free path λ, which isn't calculated. Correlations that make electrons heavier are left out."], "structure": {"cell": {"a": 4.223, "c": 3.614}, "sites": [["Y", "1a", 0, 0, 0], ["Rh", "1d", "1/3", "2/3", 0.5], ["Cu", "1f", "2/3", "1/3", 0.5]], "relaxed_in": "r²SCAN", "starting_structure": "a calculated one from the Alexandria database"}, "values": {"plasma_frequency_eV": 4.31, "rms_fermi_velocity_1e5_m_per_s": 5.23, "resistivity_times_mean_free_path_1e-16_ohm_m2": 14.1, "lowest_plasma_frequency_eV": 3.65, "highest_plasma_frequency_eV": 4.6, "resistivity_times_mean_free_path_along_best_axis_1e-16_ohm_m2": 12.4, "resistivity_times_mean_free_path_along_worst_axis_1e-16_ohm_m2": 19.2}, "ground_state": {"method": "r²SCAN", "program": "dft", "energy_above_hull_meV_per_atom": 113, "magnetic_order": "none"}, "notes_on_the_results": {"notes": ["The plasma frequency is 4.60 eV in the ab plane and 3.65 along c, with a root mean square of 4.31. On their own k-mesh, these sums have 0.48 states per eV and atom at the Fermi level.", "The resistivity times λ is 12.4 × 10⁻¹⁶ Ω m² in the ab plane and 19.2 along c, with a harmonic mean of 14.1."]}, "run_times": {"this_property": ["r²SCAN single point with band energies, 6 runs (3 atoms, 891 k-points): from 13 s (bands at 112 k-points) to 27 s (bands at 676 k-points) on 4 vCPUs (Intel Xeon), summing to 2.2 min.", "r²SCAN single point with band energies (3 atoms, 891 k-points, bands at 1,824 k-points): 20 s on 16 vCPUs (Intel Xeon).", "BoltzTraP2, band interpolation and Boltzmann transport, 4 runs (3 atoms, 3 bands): from 5 s (112 irreducible k-points) to 29 s (1,824 irreducible k-points) on 4 vCPUs (AMD EPYC), summing to 47 s.", "Together these used 17 vCPU-minutes."]}}